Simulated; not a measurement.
{"formula": "Rh5PtGa4", "space_group": "P4/mmm", "property": "magnetic moments under pressure", "method": {"name": "r²SCAN, from cells of slightly less and more volume with the shape and atoms relaxed, at 0 K", "program": "dft", "known_error": "In our tests of r²SCAN on three strongly magnetic metals, the net moment's fall with pressure was within 12% of the measured one in two of them, but three times too small in YFe₂, and in 29 crystals whose d ln m/d ln V was 1 or more, another meta-GGA found no magnetic order in half, and typically differed by a factor of two in the rest."}, "notes": ["The values leave out spin–orbit coupling."], "caution": "Some of these results are doubtful; see the notes after them.", "values": {"log_moment_slope_with_log_volume": null, "hydrostatic_bulk_modulus_GPa": 215}, "structure": {"cell": {"a": 2.961, "c": 15.717}, "sites": [["Rh", "1a", 0, 0, 0], ["Rh", "2g", 0, 0, 0.191], ["Rh", "2g", 0, 0, 0.3811], ["Pt", "1d", 0.5, 0.5, 0.5], ["Ga", "2h", 0.5, 0.5, 0.0974], ["Ga", "2h", 0.5, 0.5, 0.2933]], "relaxed_in": "r²SCAN", "starting_structure": "a calculated one from the Alexandria database"}, "ground_state": {"method": "r²SCAN", "program": "dft", "energy_above_hull_meV_per_atom": 29, "magnetic_order": "ferromagnetic", "kind_of_order_is_decided_in_this_method": false}, "notes_on_the_results": {"notes": ["With 2% less and more volume (steps of 0.02 in ln V), and the shape and atoms relaxed, in the same magnetic order, the pressure changes by +4.51 and −4.11 GPa, which is a bulk modulus of 215 GPa. Each 1% of volume changes a by 0.37% and c by 0.25%.", "The integral of the spin density's size, which is 0.08 μB per atom, changes by −59.89% when squeezed and by +17.26% when stretched. Those make no single slope, as where the spin state changes. The squeezed side alone gives a d ln m/d ln V of 29.95 and the stretched side 8.63, and neither counts as a result.", "The remaining notes are on the crystal's structure and ground state.", "The magnetic order is undecided, since the lowest states are too close to rank with confidence. DFT often gives a metal weak moments that the real one lacks, so this one's may not be real.", "Spin–orbit coupling takes the ground state's largest spin moment from 0.21 to 0.03 μB."]}, "run_times": {"this_property": ["r²SCAN relaxation in a fixed cell, 9 runs (10 atoms, 676 k-points, spin-polarised): from 21 s (3 steps) to 62 s (4 steps) on 16 vCPUs, summing to 5.6 min."]}}